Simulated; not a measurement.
{"formula": "Rb5Br4F", "space_group": "I4", "property": "band gap", "method": {"name": "HSE06, without phonons or spin–orbit coupling, but for the values that name the coupling", "program": "dft"}, "notes": ["The change that spin–orbit coupling makes to the gap is from HSE06 made self-consistent with it."], "structure": {"cell": {"a": 10.376, "c": 6.772}, "sites": [["Rb", "2a", 0, 0, 0], ["Rb", "8c", 0.0894, 0.2658, 0.4418], ["Br", "8c", 0.0884, 0.3023, 0.9394], ["F", "2a", 0, 0, 0.4033]], "relaxed_in": "r²SCAN+rVV10", "starting_structure": "a calculated one from the Alexandria database"}, "values": {"band_gap_eV": 5.48, "gap_type": "direct", "valence_top_at": "Γ", "conduction_bottom_at": "Γ", "least_direct_gap_eV": 5.48, "band_gap_with_spin_orbit_eV": 5.32, "least_direct_gap_with_spin_orbit_eV": 5.32}, "ground_state": {"method": "r²SCAN+rVV10", "program": "dft", "energy_above_hull_meV_per_atom": 46, "band_gap_eV": 4.78, "magnetic_order": "none"}, "notes_on_the_results": {"on_the_method": {"known_error": "In our tests on ten ionic halides to which it gave 4 to 6 eV, HSE06 was 1.1 to 2.6 eV narrower than the measured band gap."}}, "run_times": {"this_property": ["HSE06 single point with band energies (10 atoms, 3×3×3 k-mesh, bands at 4 k-points): 24 s on 16 vCPUs (Intel Xeon).", "r²SCAN+SOC single point with band energies (10 atoms, 3×3×3 k-mesh, with a search for the band edges over many further k-points): 11 s on 16 vCPUs (Intel Xeon).", "HSE06+SOC single point (10 atoms, 3×3×3 k-mesh): 59 s on 16 vCPUs (Intel Xeon).", "r²SCAN single point, 2 runs (10 atoms): 15 s (32 k-points) and 17 s (108 k-points) on 4 vCPUs (Intel Xeon).", "r²SCAN single point with band energies, 2 runs (10 atoms, 32 k-points): 11 s (bands at 3 k-points) and 29 s (bands at 37 k-points) on 4 vCPUs (Intel Xeon).", "Together these used 30 vCPU-minutes."]}}